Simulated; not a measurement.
{"formula": "TaFeRu2", "space_group": "P4/mmm", "property": "plasma frequency and Fermi velocity", "method": {"name": "r²SCAN", "program": "The DFT code and BoltzTraP2 26.3.1", "known_error": "In our tests on 28 metals, its plasma frequencies missed the measured ones by 13% in the median and were mostly too high, most of all in the magnets Fe and FeSn, at 1.7 and 2.6 times the measured."}, "notes": ["BoltzTraP2 interpolated the bands from 432 irreducible k-points. The sums over the Fermi surface are at 300 K, without spin–orbit coupling. The plasma frequency is Drude's, unscreened. All electrons are taken to have one mean free path λ, which isn't calculated. Correlations that make electrons heavier are left out.", "These are the figures of the magnetic order that is given, and can change much with that order.", "The remaining notes are on the crystal's structure and ground state.", "r²SCAN puts the magnetic metals Cr, Fe and Co too low in energy beside many of their compounds, so one that has been made can seem unstable, most of all where that element is among its competing phases.", "r²SCAN can give a metal moments that are too large, or that the real one lacks, and can choose the wrong order."], "caution": "The crystal's structure or ground state is in some doubt; see the notes after the results.", "structure": {"cell": {"a": 3.112, "c": 6.017}, "sites": [["Ta", "1a", 0, 0, 0], ["Fe", "1b", 0, 0, 0.5], ["Ru", "2h", 0.5, 0.5, 0.2562]], "relaxed_in": "r²SCAN", "starting_structure": "a calculated one from the Open Quantum Materials Database"}, "values": {"plasma_frequency_eV": 3.79, "rms_fermi_velocity_1e5_m_per_s": 5.43, "resistivity_times_mean_free_path_1e-16_ohm_m2": 19.3, "lowest_plasma_frequency_eV": 2.6, "highest_plasma_frequency_eV": 4.27, "resistivity_times_mean_free_path_along_best_axis_1e-16_ohm_m2": 14.7, "resistivity_times_mean_free_path_along_worst_axis_1e-16_ohm_m2": 51.4}, "ground_state": {"method": "r²SCAN", "program": "dft", "energy_above_hull_meV_per_atom": 26, "magnetic_order": "antiferromagnetic", "kind_of_order_is_decided_in_this_method": false}, "notes_on_the_results": {"notes": ["The plasma frequency is 4.27 eV in the ab plane and 2.60 along c, with a root mean square of 3.79. On their own k-mesh, these sums have 0.27 states per eV and atom at the Fermi level.", "The resistivity times λ is 14.7 × 10⁻¹⁶ Ω m² in the ab plane and 51.4 along c, with a harmonic mean of 19.3.", "The remaining notes are on the crystal's structure and ground state.", "The crystal lies 26 meV per atom above another structure of this formula, one from the Materials Project in space group Fm-3m.", "The magnetic order is undecided, since the lowest states are too close to rank with confidence."]}, "run_times": {"this_property": ["r²SCAN single point with band energies, 5 runs (8 atoms, 1,800 k-points, spin-polarised): from 19 s (bands at 84 k-points) to 26 s (bands at 320 k-points) on 16 vCPUs (AMD EPYC), summing to 1.8 min.", "BoltzTraP2, band interpolation and Boltzmann transport, 3 runs (8 atoms, 16 bands): from 9 s (180 irreducible k-points) to 19 s (432 irreducible k-points) on 4 vCPUs (Intel Xeon), summing to 42 s.", "Together these used 32 vCPU-minutes."]}}